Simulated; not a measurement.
{"formula": "Cr2FeN", "space_group": "Cmcm", "property": "plasma frequency and Fermi velocity", "method": {"name": "r²SCAN", "program": "The DFT code and BoltzTraP2 26.3.1", "known_error": "In our tests on 28 metals, its plasma frequencies missed the measured ones by 13% in the median and were mostly too high, most of all in the magnets Fe and FeSn, at 1.7 and 2.6 times the measured."}, "notes": ["BoltzTraP2 interpolated the bands from 540 irreducible k-points. The sums over the Fermi surface are at 300 K, without spin–orbit coupling. The plasma frequency is Drude's, unscreened. All electrons are taken to have one mean free path λ, which isn't calculated. Correlations that make electrons heavier are left out.", "These are the figures of the magnetic order that is given, and can change much with that order.", "The remaining notes are on the crystal's structure and ground state.", "r²SCAN can give a metal moments that are too large, or that the real one lacks, and can choose the wrong order.", "r²SCAN puts the magnetic metals Cr, Fe and Co too low in energy beside many of their compounds, so this crystal's energy above the hull may be too high."], "structure": {"cell": {"a": 2.702, "b": 4.791, "c": 13.349}, "sites": [["Cr", "8f", 0, 0.3392, 0.0912], ["Fe", "4c", 0, 0.9732, 0.25], ["N", "4a", 0, 0, 0]], "relaxed_in": "r²SCAN", "starting_structure": "a calculated one from the Open Quantum Materials Database"}, "values": {"plasma_frequency_eV": 3.04, "rms_fermi_velocity_1e5_m_per_s": 3.09, "resistivity_times_mean_free_path_1e-16_ohm_m2": 16.9, "lowest_plasma_frequency_eV": 1.03, "highest_plasma_frequency_eV": 4.89, "resistivity_times_mean_free_path_along_best_axis_1e-16_ohm_m2": 6.73, "resistivity_times_mean_free_path_along_worst_axis_1e-16_ohm_m2": 117}, "ground_state": {"method": "r²SCAN", "program": "dft", "energy_above_hull_meV_per_atom": 277, "magnetic_order": "antiferromagnetic"}, "notes_on_the_results": {"notes": ["The plasma frequency is 4.89 eV along a, 1.67 along b and 1.03 along c, with a root mean square of 3.04. On their own k-mesh, these sums have 0.40 states per eV and atom at the Fermi level.", "The resistivity times λ is 6.73 × 10⁻¹⁶ Ω m² along a, 50.1 along b and 117 along c, with a harmonic mean of 16.9.", "The remaining notes are on the crystal's structure and ground state.", "The crystal's relaxation began in space group P6_3/mmc with 8 atoms in the primitive cell, and didn't keep that symmetry."]}, "run_times": {"this_property": ["r²SCAN single point with band energies, 6 runs (16 atoms, 528 k-points, spin-polarised): from 35 s (bands at 270 k-points) to 74 s (bands at 320 k-points) on 16 vCPUs (Intel Xeon), summing to 4.8 min.", "BoltzTraP2, band interpolation and Boltzmann transport, 3 runs (16 atoms): from 6 s (22 bands, 90 irreducible k-points) to 7 s (24 bands, 540 irreducible k-points) on 4 vCPUs, summing to 19 s.", "Together these used 78 vCPU-minutes."]}}